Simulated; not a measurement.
{"formula": "MgHfPd2Sb2", "space_group": "I-42d", "property": "band gap", "method": {"name": "HSE06, without phonons or spin–orbit coupling, but for the values that name the coupling", "program": "dft", "known_error": "In our tests on nine compounds of Pd, Pt or Ir without moments, none an oxide, fluoride or chloride, HSE06 missed the measured gap by 0.3 eV on average, either way."}, "notes": ["HSE06's band edges were sought on its k-mesh, at points where the ground state's bands lie at or near their edges, and where its own levels pointed to a narrower gap. So a place that symmetry doesn't fix is usually taken from those bands, and is only rough.", "The change that spin–orbit coupling makes to the gap is from HSE06 made self-consistent with it.", "Coordinates of k are in the reciprocal axes of the conventional cell."], "structure": {"cell": {"a": 6.309, "c": 12.7}, "sites": [["Mg", "4a", 0, 0, 0], ["Hf", "4b", 0, 0, 0.5], ["Pd", "8d", 0.2601, 0.25, 0.125], ["Sb", "8c", 0, 0, 0.2469]], "relaxed_in": "r²SCAN", "starting_structure": "a calculated one from the Open Quantum Materials Database"}, "values": {"band_gap_eV": 0.44, "gap_type": "indirect", "valence_top_at": "Γ", "conduction_bottom_at": "near k = (0, 0, 0.76)", "least_direct_gap_eV": 0.52, "least_direct_gap_at": "Γ", "band_gap_with_spin_orbit_eV": 0.45, "least_direct_gap_with_spin_orbit_eV": 0.52}, "ground_state": {"method": "r²SCAN", "program": "dft", "energy_above_hull_meV_per_atom": 0, "band_gap_eV": 0.33, "band_gap_with_spin_orbit_eV": 0.34, "magnetic_order": "none"}, "notes_on_the_results": {"notes": ["The coupling changes the ground state's gap, and its direct gaps on average, by so little that the bands are taken not to be inverted by it."]}, "run_times": {"this_property": ["HSE06 single point with band energies, 2 runs (12 atoms): 34 s (32 k-points, bands at 3 k-points) and 1.7 min (75 k-points, bands at 4 k-points) on 16 vCPUs (AMD EPYC).", "HSE06+SOC single point with band energies (12 atoms, 75 k-points, bands at 1 k-point): 5.5 min on 32 vCPUs (AMD EPYC).", "Together these used 3.5 vCPU-hours."]}}